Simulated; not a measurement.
{"formula": "GaAl3P4", "space_group": "P-43m", "property": "barrier to an ion's migration", "of": {"ion": "Al", "charge": 3, "mechanism": "vacancy", "path": "the easiest"}, "method": {"name": "r²SCAN in a supercell, on paths from nudged elastic bands in the learned potential PET-MAD", "program": "The DFT code, with UPET 0.3.1 and ASE 3.30 for the paths"}, "notes": ["The barrier is the least energy, above the lowest form of one isolated vacancy, at which the hops that were found join into an endless path. The energy to make the vacancy, its binding to other defects, and zero-point motion are left out.", "The supercell has 64 atoms and repeats every 10.9 Å, with the crystal's lattice held. The vacancy is made by removing Al³⁺, against a uniform background charge, so no polaron goes with it. A real vacancy may take a lower charge than that.", "The potential's own values come from structures that the learned potential PET-MAD relaxed and DFT didn't. The potential was trained on r²SCAN, and has no notion of charge.", "Within one search, any second potential only recalculates the energies, with no atom moved, and its figures aren't given here.", "Fixed settings of the search for hops, unless a run says otherwise: BFGS relaxes the defect's forms to 0.015 eV/Å or for 150 steps, whichever comes first. A band starts with 5 to 9 images between its ends, and has springs of 1 eV/Å² and the improved tangent. FIRE moves it to 0.3 eV/Å or for 25 steps, and then, with its top image climbing and looser limits for the others, to 0.04 eV/Å or for 80 steps. A band that passes a resting place is split there. A top image that hasn't settled is then moved on its own, by BFGS. A hop is given up if its ends relax to other places, if over 0.12 eV/Å is left on its top image, or if an atom jumps over 2.2 Å between images. In a larger cell BFGS relaxes each form and saddle to 0.01 eV/Å or for 110 steps, with a saddle kept from moving along its band. Any band still running 120 minutes into the search is stopped, and so is any relaxation at 180 minutes.", "Fixed settings of DFT's correction of a hop: it takes up to 10 quasi-Newton steps, which start from the potential's force constants and move no atom over 0.2 Å. They end once the next is predicted to change the energy by under 0.02 eV, or 0.06 after the last that is allowed, and that change is added. A saddle whose first forces reach 0.15 eV/Å (rms) is also tested by a step off it, if any step is left.", "The remaining notes are on the crystal's structure and ground state.", "The gap in r²SCAN is typically 20 to 30% too narrow, by our tests."], "caution": "Some of these results are doubtful; see the notes after them.", "values": {"barrier_eV": 1.81, "path_crosses_the_crystal": "in all three directions", "hops_calculated_in_DFT": [{"between": "two Al sites", "length_Å": 3.87, "direction": "along ⟨110⟩", "saddle_above_the_lowest_form_eV": 1.81}], "neighbours_of_the_moving_ion": {"at_the_limiting_saddle": "2 P at 2.25 to 2.62 Å, 3 more P at 2.63 to 2.68 Å and 1 Ga at 3.07 Å", "nearest_other_atom_there": "Al at 3.08 Å", "nearest_P_there_had_they_not_moved": "1.99 to 2.82 Å", "nearest_P_when_it_is_on_its_lattice_site": "4 at 2.37 Å"}, "by_the_learned_potential_alone": {"barrier_without_size_correction_eV": null, "energies_along_the_limiting_hop_without_size_correction_eV": [0.0, 0.57, 1.22, 1.0, 0.76, 1.02, 0.97, 1.64, 1.64, 1.64, 1.52, 0.45, 0.0], "limiting_hop_bows_by_Å": 0.8}}, "structure": {"cell": {"a": 5.474}, "sites": [["Ga", "1a", 0, 0, 0], ["Al", "3c", 0, 0.5, 0.5], ["P", "4e", 0.2502, 0.2502, 0.2502]], "relaxed_in": "r²SCAN", "starting_structure": "an ordered model of a disordered alloy, made by putting other elements into a structure from the Materials Project or the Crystallography Open Database and relaxing it with the learned potential PET-OMat"}, "ground_state": {"method": "r²SCAN", "program": "dft", "energy_above_hull_meV_per_atom": 3, "magnetic_order": "none"}, "notes_on_the_results": {"notes": ["The barrier isn't corrected for the strain between the defect and its periodic copies, which is often worth 0.1 eV. The potential's correction, from a cell of 256 atoms (19.0 Å), wasn't applied, since its energies, on structures that it relaxed and DFT didn't, shift there against each other by up to 0.47 eV, which is more than strain would explain, so the cell's size may matter more than usual. By a sum over point charges, the charge's interaction with its copies makes the barrier too high by about 1.3 eV divided by the static permittivity, which wasn't calculated.", "In the potential, and before any correction for the cell's size, the limiting hop has a resting place on the way, 0.88 eV below the saddle.", "On the potential's vacancy and saddle, r²SCAN found forces of 0.25 eV/Å (rms). Relaxing them in r²SCAN moved atoms by up to 0.13 Å. That took 1 step for the vacancy and 7 steps for the saddle.", "The potential's own barrier has no value, since the top of a hop that may decide the barrier changes from 1.64 to 1.17 eV between supercells of 64 and 256 atoms. Taken as they stand, its energies give 1.64 eV in this supercell.", "The search follows a limited number of forms and hops, and can miss a lower path. Of 3 candidate hops, 1 was followed to a saddle."]}, "run_times": {"this_property": ["The learned potential PET-MAD, relaxations and nudged elastic bands for a vacancy's hops (63 atoms, at least 1 path, minima and saddles relaxed again with 255 atoms): 5.3 min on 16 vCPUs (Intel Xeon).", "The learned potential PET-MAD, finite-difference Hessian to precondition DFT's steps, 2 runs (63 atoms): 33 to 35 s each on 4 vCPUs (Intel Xeon).", "r²SCAN single point, 10 runs (63 atoms, 1 k-point, charged cell): 9 to 18 s each on 4 vCPUs, summing to 2.2 min.", "Together these used 98 vCPU-minutes."]}}